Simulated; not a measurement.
{"formula": "Ag2AuSn", "space_group": "I-4m2", "property": "Mössbauer parameters", "of": {"nucleus": "119Sn"}, "method": {"name": "r²SCAN", "program": "dft", "known_error": "In our tests its isomer shifts missed 27 measured ones by 0.12 mm/s on average, and its splittings were typically a quarter off, and too large for tin(II)."}, "notes": ["The parameters are for atoms at rest. Velocities are for the γ ray of 23.87 keV. The splitting has the sign of eQVzz, for the excited level's tabulated quadrupole moment Q of −132 mb (Stone, IAEA, INDC(NDS)-0833, 2021).", "The isomer shift is against CaSnO₃ or SnO₂, from the density at the nucleus by a straight line that is fitted to the measured shifts of 27 sites. How well it ranks similar crystals hasn't been tested.", "Spin–orbit coupling is left out, which can move the gradients at and beside Au and Sn. In our tests it moved some heavy elements' by next to nothing, and Bi's in Bi₂Se₃ by over half."], "structure": {"cell": {"a": 4.37, "c": 7.936}, "sites": [["Ag", "2a", 0, 0, 0], ["Ag", "2c", 0, 0.5, 0.25], ["Au", "2b", 0, 0, 0.5], ["Sn", "2d", 0, 0.5, 0.75]], "relaxed_in": "r²SCAN", "starting_structure": "a calculated one from the Alexandria database"}, "values": {"sites": {"Sn": {"isomer_shift_mm_per_s": 2.26, "quadrupole_splitting_mm_per_s": -0.32, "Vzz_1e21_V_per_m2": 3.91, "asymmetry": 0, "Vzz_axis": "along c"}}}, "ground_state": {"method": "r²SCAN", "program": "dft", "energy_above_hull_meV_per_atom": 57, "magnetic_order": "none"}, "notes_on_the_results": {"notes": ["By Löwdin's projections, Sn's valence shell holds 1.70 s and 3.13 p electrons, of which the p orbital along the axis of Vzz holds 1.01 electrons, and the two across it 1.06 each on average. These counts move charge from anions to cations, so they compare only between sites with like neighbours, and to about 0.03 electron. In our tests an imbalance of under 0.2 electron followed the gradient poorly. In a few test crystals an s electron was worth about +3.6 mm/s of shift, and a p electron −0.4."]}, "run_times": {"this_property": ["r²SCAN single point with electric field gradients (4 atoms, 15,552 k-points): 27 s on 16 vCPUs (AMD EPYC).", "r²SCAN single point with electric field gradients (4 atoms, 5,488 k-points): 37 s on 4 vCPUs (AMD EPYC).", "r²SCAN single point (4 atoms, 15×15×15 k-mesh): 39 s on 4 vCPUs (AMD EPYC).", "Together these used 12 vCPU-minutes."]}}